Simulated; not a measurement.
{"step": "SiSiSi* → Si2* + Si*", "face": "Ru(0001)", "about": "Part of a survey of atoms and small clusters of C, B, Si and P, some with N or O, which a precursor or co-reactant might leave in the thermal atomic layer deposition of Ru on itself. The slab was cut from the crystal at rev-vdW-DF2's lattice (a = 2.711, c = 4.276 Å), and is 6.4 Å thick, with its lowest 50% of atoms held. In rev-vdW-DF2's tests of this slab with Cl, CO and an adatom, a finer k-mesh than the energies' moved an energy of adsorption by up to 0.01 eV (0.5%), a wider cell (where the site was the same) by 0.01 eV (0.6%), and more held layers by 0.07 eV (3.3%), where the percentages are of those energies' mean size.", "method": "Plane-wave PAW DFT in our DFT code. rev-vdW-DF2 made the structures and vibrations, from starts that learned potentials proposed, and r²SCAN+rVV10, optB88-vdW and RPBE are single points on those structures. optB88-vdW is close kin to rev-vdW-DF2, so their agreement shows little, and RPBE has no dispersion, so it binds large fragments too weakly. A star marks what is adsorbed. Each fragment is alone in its cell on a clean face, where a film that grows is crowded and rough. Energies are electronic, with no zero-point energy unless they say so. The slab is Ru64, with its lowest 32 atoms held, in a cell of 1.02 nm² by 22.5 Å, with a dipole correction. Its k-mesh is 2×2 shifted for structures and 3×3 shifted for energies, which are extrapolated from a Gaussian smearing of 0.2 eV. Each energy had a search for lower electronic states. rev-vdW-DF2's also tested for a magnet, and the other methods have spin only where it found one. Wavenumbers are with the slab held still, so by the reduced mass the stretch of a bond to one of its atoms is too low, by up to about half where that atom is much the lighter. Reactants and products are each at their lowest found, and apart, from runs that aren't among those timed here. Atoms count as bonded within 1.22 times the sum of their covalent radii plus 0.1 Å, and hollows of different stacking aren't told apart.", "search": "The learned potential PET-MAD began 18 scans and 40 guesses with the bonds half made, and refined the lowest, which it also tried at 24 other places. Another learned potential climbed from 32 copies of the lowest tops. DFT tried 4 of the lowest paths, and a lower one may exist. Moves between sites and conformers are taken to be faster than the step. One calculator jumped between all these structures, which is the likely cause of any warning on its trajectory's energy.", "known_errors": ["Against 15 barriers of small molecules on Ru, Rh, Ir and NiAl, derived from measurements (three are those of functionals that match molecular beams, one of them RPBE), the mean absolute error was 0.41 eV (46% of the mean size) in rev-vdW-DF2, 0.50 (55%) in r²SCAN+rVV10, 0.35 (39%) in optB88-vdW and 0.16 (18%) in RPBE. On average rev-vdW-DF2 put the 7 from the gas 0.56 eV (77%) too low, the 5 splittings on the surface 0.29 eV (31%) too low and the 3 recombinations 0.28 eV (22%) too high. In rev-vdW-DF2, 29 differences between them of over 0.2 eV (0.87 on average) were 58% off, and 86% had the right sign. So rev-vdW-DF2 missed our pass mark (0.2 eV and 25%, with differences under 50% off and 85% right in sign). RPBE met it. Trends between faces are barely tested. No measured case had a halogen, a precursor or a large ligand, or was on Mo or a silicide.", "No measured case had B, Si, P, a bare cluster or a C–C scission, and the error in an energy of formation grows with each atom.", "A random 162 steps were searched again on PET-MAD alone, about three times as hard and from another seed. In rev-vdW-DF2 its top was over 0.1 eV lower (about 14% of a typical barrier) in 24, and that much higher in 11. Only 10 of the lower ones were converged saddles that lead to the products, and those were at most 0.5 eV lower.", "As a test of the program alone, VASP made r²SCAN+rVV10 single points on the same structures for 1099 steps of smaller fragments without spin. Its barriers differed from our DFT code's by a mean 0.004 eV (0.6% of their mean size), and by at most 0.03."], "outcome": "The top is a saddle that was converged on DFT's forces, with a negative curvature along its mode. DFT relaxations from its two sides gave the structures before and after it. Those could stop at 0.05 eV/Å, so either may be a shelf and no true minimum.", "top_above_the_reactants_eV": {"rev-vdW-DF2": 0.18, "r²SCAN+rVV10": 0.12, "optB88-vdW": 0.17, "RPBE": 0.2, "range": "0.08 eV, 48% of their mean size (0.06 eV without RPBE)"}, "reaction_energy_eV": {"rev-vdW-DF2": -0.05, "r²SCAN+rVV10": -0.1, "optB88-vdW": -0.08, "RPBE": 0.0, "range": "0.10 eV, of values near zero (0.05 eV without RPBE)", "signs": "too near zero to tell"}, "rates": {"about": "By transition-state theory, at kT/h over the highest in free energy of the top and the two sides, with no tunnelling, diffusion or count of equivalent paths. Where two fragments meet, a constant is per site, and is to be multiplied by both coverages. The adsorbate's atoms vibrate harmonically on a rigid slab, with imaginary modes and those under 50 cm⁻¹ raised to that, which understates the entropy of what is loosely bound.", "°C": [200, 300, 400], "forward": {"rev-vdW-DF2_zero_point_change_to_the_top_eV": 0.01, "rev-vdW-DF2_prefactor_over_the_top_at_300_°C_per_s": "2.6e+12", "log10_rate_constant_per_s": {"rev-vdW-DF2": [10.4, 10.8, 11.0], "r²SCAN+rVV10": [11.0, 11.3, 11.4], "optB88-vdW": [10.6, 10.9, 11.1], "RPBE": [10.2, 10.6, 10.8], "range": [0.8, 0.7, 0.6], "range_without_RPBE": [0.6, 0.5, 0.4]}}, "backward": {"rev-vdW-DF2_zero_point_change_to_the_top_eV": 0.0, "rev-vdW-DF2_prefactor_over_the_top_at_300_°C_per_s": "4.0e+12", "log10_rate_constant_per_s": {"rev-vdW-DF2": [10.1, 10.6, 10.9], "r²SCAN+rVV10": [10.2, 10.6, 10.9], "optB88-vdW": [10.0, 10.5, 10.8], "RPBE": [10.5, 10.9, 11.1], "range": [0.5, 0.4, 0.3], "range_without_RPBE": [0.2, 0.1, 0.1]}}}, "in_rev-vdW-DF2": {"apart": {"SiSiSi*": "Si to 3 Ru (×3)", "Si*": "Si to 3 Ru", "Si2*": "Si to 3 Ru (×2)"}, "along_the_path": {"before": {"eV_against_the_top_on_the_structures_mesh": -0.18, "parting_Si1–Si2_Å": 2.69, "bonded": "Si to 3 Ru (×3)"}, "top": {"eV_against_the_top_on_the_structures_mesh": 0.0, "parting_Si1–Si2_Å": 4.24, "bonded": "Si to 3 Ru (×3)"}, "after": {"eV_against_the_top_on_the_structures_mesh": -0.17, "parting_Si1–Si2_Å": 5.37, "bonded": "Si to 3 Ru (×3)"}}, "at_the_top": {"bonds_to_the_slab_Å": {"Si1–Ru(s)": [2.35, 2.37, 2.37], "Si2–Ru(s)": [2.32, 2.58, 2.67], "Si3–Ru(s)": [2.3, 2.54, 2.54]}, "own_bonds_Å": {"Si2–Si3": 2.29}, "bader_charge_e": 1.01, "bader_charges_e": {"Si1": 0.47, "Si2": 0.28, "Si3": 0.27}, "work_function_eV": {"clean": 5.3, "with_it": 5.07}, "d_band_centre_of_the_bonded_atoms_when_clean_eV": -1.46, "largest_move_of_a_slab_atom_Å": 0.13, "wavenumbers_cm-1": "22i 113 149 191 206 293 297 327 431", "structure_Å": "Si1 0.00 0.00 1.72; Si2 2.45 3.45 1.98; Si3 4.40 2.24 1.89; Ru(s) -1.43 -0.81 0.04; Ru(s) 1.48 -0.79 0.04; Ru(s) 0.02 1.69 0.06; Ru(s) 2.74 1.61 0.07; Ru(s) 1.34 3.97 0.01; Ru(s) 4.10 3.99 0.07; Ru(s) 5.54 1.54 0.02"}}, "doubts": ["Some of these results are doubtful; see the notes after them."], "notes_on_the_results": {"doubts": ["SiSiSi* has Si and Si 2.73 Å apart, well beyond a single bond, so they're neighbours with at most a weak bond, and parting them may be no more than a hop.", "Si2* has Si and Si 2.67 Å apart, well beyond a single bond, so they're neighbours with at most a weak bond, and parting them may be no more than a hop."]}, "run_times": ["a search for a fragment's poses with the learned potential PET-MAD (67 atoms): 272 s on 16 vCPUs (AMD EPYC).", "a search for a step's saddles with the learned potential PET-MAD (67 atoms): 383 s on 16 vCPUs (Intel Xeon).", "rev-vdW-DF2 search for a saddle and its ends in our DFT code, with the learned potential PET-MAD choosing the steps, 2 runs (67 atoms): 947 to 1,057 s each on 16 vCPUs (Intel Xeon).", "rev-vdW-DF2 relaxation of a slab in our DFT code (64 atoms): 29 s on 16 vCPUs (AMD EPYC).", "rev-vdW-DF2 single point on a slab in our DFT code, with a search for lower electronic states, 3 runs (64 to 67 atoms): 16 to 310 s each on 16 vCPUs (AMD EPYC).", "r²SCAN+rVV10 single point on a slab in our DFT code, with a search for lower electronic states, 2 runs (64 to 67 atoms): 130 to 149 s each on 16 vCPUs (AMD EPYC).", "optB88-vdW single point on a slab in our DFT code, with a search for lower electronic states, 2 runs (64 to 67 atoms): 32 to 40 s each on 16 vCPUs (AMD EPYC).", "RPBE single point on a slab in our DFT code, with a search for lower electronic states, 2 runs (64 to 67 atoms): 24 to 34 s each on 16 vCPUs (AMD EPYC).", "searches for saddles and their ends with a learned potential, and not DFT (67 atoms): 12 s on one shared H100.", "rev-vdW-DF2 force constants of an adsorbate by finite differences in our DFT code (67 atoms): 251 s on 16 vCPUs (AMD EPYC)."]}